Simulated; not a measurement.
{"formula": "MnNiRhZn", "space_group": "F-43m", "property": "magnetic ground state among collinear orders", "method": {"name": "r²SCAN", "program": "dft", "known_error": "On metals of V to Ni other than oxides and halides in our tests, it told rightly whether a magnet has a net moment or is an antiferromagnet in 82 of 96, made strong magnets' net moments 14% too large on average, and gave moments to 13 of 22 that have no magnetic order. Its competing phases and elements may have used any of our builds. Put on one zero, their energies agreed within 0.13 meV per atom in nine of ten, but about one magnetic run in fifty ended in another state."}, "notes": ["The moments are spins alone, and a site's is that within a sphere whose radius is about 0.4 of its atom's shortest bond.", "The polarisation is averaged over about 0.1 eV.", "Moments that are too large can reverse the polarisation's sign, as they do in iron.", "In our tests r²SCAN made most magnetic metals' net moments too large, a few by over half. A weak moment can be several times too large, and even a large one may not be real."], "caution": "Some of these results are doubtful; see the notes after them.", "structure": {"cell": {"a": 5.896}, "sites": [["Mn", "4a", 0, 0, 0], ["Ni", "4c", 0.25, 0.25, 0.25], ["Rh", "4d", 0.75, 0.75, 0.75], ["Zn", "4b", 0.5, 0.5, 0.5]], "relaxed_in": "r²SCAN", "starting_structure": "a calculated one from the Alexandria database"}, "values": {"magnetic_order": "ferromagnetic", "kind_of_order_is_decided_in_this_method": true, "net_moment_μB_per_formula_unit": 4.5, "magnetisation_T": 1.02, "site_moments_μB": {"Mn": 3.7, "Ni": 0.62, "Rh": 0.31, "Zn": -0.04}, "spin_polarisation_at_fermi_level_percent": 7, "list_of_orders": [{"order": "parallel spins", "energy_meV_per_magnetic_atom": 0}, {"order": "spins opposed in 1/4 of the Mn–Mn pairs at 4.17 Å and half at 5.89 Å", "energy_meV_per_magnetic_atom": 19.0}, {"order": "spins opposed in half of the Mn–Mn pairs at 4.17 Å and all at 5.89 Å", "energy_meV_per_magnetic_atom": 36}, {"order": "spins opposed in 2/3 of the Mn–Mn pairs at 4.17 Å and 1/3 at 5.89 Å", "energy_meV_per_magnetic_atom": 56}]}, "ground_state": {"method": "r²SCAN", "program": "dft", "energy_above_hull_meV_per_atom": 8}, "notes_on_the_results": {"notes": ["By their coarse meshes of k-points, the list's energies can be several meV off.", "This is the lowest state found from six collinear starts. The list's distances and energies, per Mn or Ni atom, are from rougher runs with fewer k-points, on the structure relaxed from parallel spins. With the two compared states relaxed and with the full k-points, the best other state of short period (spins opposed in half of the pairs at 4.17 Å and all at 5.89 Å) lies 32 meV per Mn or Ni atom higher. An order that turns over less often, as with two layers up and two down, or unevenly, as with one spin in four, lies closer to parallel spins, at +15.6 meV per Mn or Ni atom with the full k-points, but isn't counted as the best other state. The list leaves out further states, from +58 up."]}}